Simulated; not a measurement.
{"material": "Ruddlesden–Popper Ca₂HfO₄, as a (001) film at −2% biaxial strain", "wanted": "its permittivity, soft modes and gap, as a capacitor's dielectric", "series": ["Ruddlesden–Popper A₂HfO₄, as a (001) film at −2% biaxial strain: A changes", "Ruddlesden–Popper Ca₂MO₄, as a (001) film at −2% biaxial strain: M changes", "Ruddlesden–Popper Ca₂HfO₄, as a (001) film under biaxial strain: the strain changes", "Ruddlesden–Popper Caₙ₊₁HfₙO₃ₙ₊₁, as a (001) film at −2% biaxial strain: n changes"], "method": "Plane-wave PAW DFT in VASP 6.6.1 (a patched build, r10), at 0 K and without spin, in a neutral periodic cell, Ca₈Hf₄O₁₆. It has a cutoff of 600 eV, mostly the GW potentials, a correction for Pulay stress, and 8 k-points, moved a quarter of a step off Γ. The learned potential PET-MAD searched for distortions from 33 shaken starts, and PBEsol relaxed its lowest minimum. Each functional relaxed the atoms and the lattice itself, and went on downhill wherever a vibration at Γ was unstable, alone or with a strain, whose stiffness was taken from the learned potential. So only distortions with this cell's period were tried. The film is a bulk cell with no surfaces, which can stretch and shear out of its plane. Its strain is counted from the stress-free cell's lattice in the same functional, made tetragonal at its own volume, and is positive in tension. Force constants are by central differences: along all 81 directions in PBEsol, and along the soft and polar ones (11 in r²SCAN+rVV10 and 11 in the LDA) in the others, with PBEsol's between the rest. Optical permittivities and Born charges are by perturbation theory, which VASP doesn't have for meta-GGAs. So each permittivity that is labelled r²SCAN+rVV10 has that functional's structure and forces, but PBEsol's optical part and Born charges on that structure. For fields of 1 MV/cm, the atoms are relaxed at fixed strain under the field's forces on their zero-field Born charges, with the symmetry that the field leaves. Gaps are on a finer mesh through Γ. A hybrid's is for the r²SCAN+rVV10 structure, as PBEsol's gap there plus the hybrid's change from it on a coarse mesh. The dielectric-dependent hybrid is PBE0 with its share of exact exchange set to 1 over PBEsol's mean optical permittivity there.", "definitions": "Permittivities are relative and at fixed strain, for one domain with classical ions at 0 K, and have no part from moving walls, hopping defects or carriers. a, b and c are the conventional axes of the ideal Ruddlesden–Popper structure, as this cell deforms them. Where it shears them, values along a, b and c are along the three perpendicular directions that lie nearest to them. A mean is a third of the trace. A numerical range is for every force constant being 0.1 eV/Å² stiffer or softer, and a permittivity is given as over a value where a direction that carries a dipole is too flat to resolve. The permittivity between two fields is the change in electric displacement over the change in field, each applied to the relaxed cell. An axis's soft mode is the lowest transverse vibration that gives at least a tenth of the ions' permittivity along it, or else the one that gives most. Where several give about a tenth, a slight change in the forces can change which that is. Even with no strain, a film's plane can split equal vibrations, and so their share. A negative frequency is an imaginary one. A polar distortion is one that allows a polarisation which the ions on their ideal sites wouldn't, and may be only a dopant's off-centring. Shifts are from the nearest ideal sites, less the anions' mean shift. Their polarisation has no part from the electrons, and includes that of the atoms that move around a dopant or vacancy, which isn't ferroelectricity. Space groups hold within 0.012 Å, and coordinations are Hoppe's effective ones. A cell's framework is the bonds of the cations on Hf's sites, up to 1.3 times each one's mean length. The cell counts as its phase while it keeps most of the ideal framework's bonds, gains few others, and keeps roughly its shape, so it may be tilted, distorted, or rebuilt around a dopant.", "known_errors": ["Against measurements, where the first method is judged by marks that were set beforehand. In these checks alone, a cell with any polar distortion counts as having a 1/ε of 0, since none of the measured crystals is ferroelectric.", "1/ε of zirconates, hafnates, scandates and like perovskites at room temperature, in r²SCAN+rVV10, PBEsol and the LDA: 22 values are off by a mean 10%, 13% and 11%, or with signs −2.5%, −8% and −2.3% (mark 20%). That passes.", "1/ε between undoped oxides or their axes, in r²SCAN+rVV10, PBEsol and the LDA: 20 changes are off by 23%, 24% and 26% of their mean size (mark 50%); the sign is right in 20, 20 and 20 of 20 (mark 80%). That passes. Scored again afterwards, with each polar cell's own permittivity: 20 changes are off by 24%, 26% and 26% of their mean size; the sign is right in 20, 19 and 20 of 20.", "Anatase's soft mode under strain, with no measurement on strained rutile, in r²SCAN+rVV10, PBEsol and the LDA: 3 changes are off by 113%, 121% and 62% of their mean size (mark 50%); the sign is right in 3, 3 and 3 of 3 (mark 100%). That misses.", "The permittivity in a field has no check against measurements for such oxides.", "Undoped oxides' soft modes at room temperature, in r²SCAN+rVV10, PBEsol and the LDA: 11 values are off by a mean 17%, 27% and 15%, or with signs −14%, −27% and −9% (mark 15%). That misses.", "Lattice constants from rutile to RuO₂, IrO₂ and SnO₂, in r²SCAN+rVV10, PBEsol and the LDA: 6 changes are off by 10%, 17% and 16% of their mean size (mark 20%); the sign is right in 6, 6 and 6 of 6 (mark 100%). That passes.", "Undoped oxides' lattice constants at room temperature, in r²SCAN+rVV10, PBEsol and the LDA: 12 values are off by a mean 0.2%, 0.3% and 1.2%, or with signs −0.2%, −0.3% and −1.2% (mark 0.5%). That passes.", "Undoped oxides' optical permittivity, which for the first method is PBEsol's on its structure, in r²SCAN+rVV10, PBEsol and the LDA: 7 values are off by a mean 15%, 16% and 15%, or with signs 15%, 16% and 15% (mark 10%). That misses.", "Undoped oxides' gaps, mostly optical ones, in HSE06, the dielectric-dependent hybrid, r²SCAN+rVV10, PBEsol and the LDA: 18 values are off by a mean 8%, 6%, 29%, 42% and 40%, or with signs −2.6%, 3.0%, −29%, −42% and −40% (mark 10%); 11 changes are off by 38%, 20%, 38%, 48% and 43% of their mean size (mark 50%); the sign is right in 10, 11, 10, 9 and 10 of 11 (mark 80%). That passes.", "A ferroelectric cell's permittivity is that of one frozen domain. So a dopant or strain that makes it more polar can lower it here, and yet raise it at room temperature, by bringing the Curie point nearer. No such permittivity has a check against measurements.", "A finer k-mesh moved a soft mode's force constant by up to 0.1 eV/Å² in rutile, anatase and SrTiO₃, which is about 3% of a permittivity of 100, and 30% of one of 1,000. Equivalent axes can differ by as much. Four cases were repeated whole on finer meshes, which moved their gaps by under 1%.", "In the first 63 repeats in Quantum ESPRESSO, with other potentials, PBEsol's 1/ε differed by a median 3%. Soft crystals differed more: KTaO₃'s permittivity was about 330 here and 2,500 there, and BaO's 109 and 75.", "The learned potential slightly favours polar forms. Of the first 135 cells that were searched again from another seed, two ended lower, by 1 and 4 meV per formula unit. "], "static_permittivity_normal_to_the_film": {"r²SCAN+rVV10": 14.5, "PBEsol": 15.6, "LDA": 15.3}, "static_permittivity_along_a_b_c": {"r²SCAN+rVV10": [19.2, 19.2, 14.5], "PBEsol": [20.6, 20.6, 15.6], "LDA": [20.1, 20.1, 15.3]}, "mean_static_permittivity": {"r²SCAN+rVV10": 17.6, "PBEsol": 18.9, "LDA": 18.5}, "principal_static_permittivities": {"r²SCAN+rVV10": [14.5, 18.4, 20.0], "PBEsol": [15.6, 19.7, 21.4], "LDA": [15.3, 19.2, 21.0]}, "optical_permittivity_along_a_b_c": {"PBEsol on the r²SCAN+rVV10 structure": [4.07, 4.07, 4.03], "PBEsol": [4.08, 4.08, 4.02], "LDA": [4.11, 4.11, 4.05]}, "normal to the film": {"static_permittivity's_numerical_range": {"r²SCAN+rVV10": [14.3, 14.8], "PBEsol": [15.2, 15.9], "LDA": [15.0, 15.7]}, "permittivity_between_fields_of_±1_MV_per_cm": {"r²SCAN+rVV10": 14.5, "PBEsol": 15.5, "LDA": 15.3}, "polarisation_gained_in_each_field_uC_per_cm2": {"r²SCAN+rVV10": [1.2, 1.2], "PBEsol": [1.29, 1.29], "LDA": [1.27, 1.27]}, "energy_stored_in_each_field_J_per_cm3": {"r²SCAN+rVV10": [0.61, 0.61], "PBEsol": [0.64, 0.64], "LDA": [0.63, 0.63]}}, "soft_mode_along_a_b_c_per_cm": {"r²SCAN+rVV10": [90, 90, 202], "PBEsol": [84, 84, 192], "LDA": [81, 81, 198]}, "its_share_of_the_ions'_permittivity": {"r²SCAN+rVV10": [0.16, 0.16, 0.38], "PBEsol": [0.17, 0.17, 0.4], "LDA": [0.19, 0.19, 0.4]}, "the_cell's_lowest_and_highest_optical_vibration_per_cm": {"PBEsol": [66, 799]}, "gap_eV": {"r²SCAN+rVV10": 5.07, "PBEsol": 4.48, "LDA": 4.43, "HSE06": 6.24, "dielectric-dependent hybrid": 6.96}, "dielectric-dependent_hybrid's_share_of_exact_exchange": 0.246, "space_group": {"r²SCAN+rVV10": "Pbca", "PBEsol": "Pbca", "LDA": "Pbca"}, "a_b_c_A": {"r²SCAN+rVV10": [3.938, 3.938, 12.068], "PBEsol": [3.938, 3.938, 12.024], "LDA": [3.902, 3.902, 11.891]}, "angles_deg": {"r²SCAN+rVV10": [90.0, 90.0, 90.0], "PBEsol": [90.0, 90.0, 90.0], "LDA": [90.0, 90.0, 90.0]}, "volume_per_formula_unit_A3": {"r²SCAN+rVV10": 93.58, "PBEsol": 93.24, "LDA": 90.54}, "mean_polar_shift_of_Hf_along_a_b_c_A": {"r²SCAN+rVV10": [0.0, 0.0, 0.0], "PBEsol": [0.0, 0.0, 0.0], "LDA": [0.0, 0.0, 0.0]}, "mean_angle_at_the_anions_that_join_octahedra_deg": {"r²SCAN+rVV10": 146.2, "PBEsol": 145.7, "LDA": 145.0}, "as_a_film": {"normal_along_a_b_c": [0.0, 0.0, 1.0], "mean_stress_in_the_plane_GPa": {"r²SCAN+rVV10": -4.6, "PBEsol": -4.6, "LDA": -4.9}, "energy_over_the_stress-free_cell_meV_per_formula_unit": {"r²SCAN+rVV10": 65.4, "PBEsol": 64.0, "LDA": 69.3}}, "what_explains_them_in_r²SCAN+rVV10": {"by_element": {"Ca": {"mean_bond_A": 2.34, "shortest_bond_A": 2.251, "coordination": 5.0, "largest_shift_A": 0.32, "mean_PBEsol_born_charge_along_a_b_c_e": [2.31, 2.31, 2.54]}, "Hf": {"mean_bond_A": 2.067, "shortest_bond_A": 2.057, "coordination": 6.0, "largest_shift_A": 0.0, "mean_PBEsol_born_charge_along_a_b_c_e": [5.57, 5.57, 4.79]}, "O": {"largest_shift_A": 0.6, "mean_PBEsol_born_charge_along_a_b_c_e": [-2.55, -2.55, -2.47]}}, "framework's_bonds": {"ideal": 24, "lost": 0, "new": 0}, "valence_edge": {"over_the_mean_potential_at_the_oxygen_cores_eV": 121.33, "elements'_shares": {"O": 0.93, "Ca": 0.05}}, "conduction_edge": {"over_the_mean_potential_at_the_oxygen_cores_eV": 126.4, "elements'_shares": {"Hf": 0.65, "Ca": 0.28, "O": 0.07}}}, "changes": {"from": "Ruddlesden–Popper Ca₂HfO₄, as a (001) film at 0% biaxial strain", "1000 over the static permittivity normal to the film": {"r²SCAN+rVV10": -5.0, "PBEsol": -5.2, "LDA": -5.6, "methods_agree_on_the_sign": "yes"}, "1000 over the mean static permittivity": {"r²SCAN+rVV10": 0.3, "PBEsol": 0.7, "LDA": -0.5, "methods_agree_on_the_sign": "too close to tell"}, "the permittivity between fields of ±1 MV/cm normal to the film": {"r²SCAN+rVV10": 1.0, "PBEsol": 1.1, "LDA": 1.2, "methods_agree_on_the_sign": "yes"}, "the gap, in eV": {"r²SCAN+rVV10": 0.14, "PBEsol": 0.13, "LDA": 0.12, "HSE06": 0.15, "dielectric-dependent hybrid": 0.13, "methods_agree_on_the_sign": "yes"}}, "r²SCAN+rVV10_structure": {"cell_A": [[3.938, 3.938, 0.0], [3.938, -3.938, 0.0], [0.0, 0.0, -12.068]], "fractional_positions": {"Ca": "0.9871 0.4527 0.1557; 0.0129 0.5473 0.8443; 0.5129 0.9527 0.1557; 0.4871 0.0473 0.8443; 0.9871 0.0473 0.6557; 0.0129 0.9527 0.3443; 0.5129 0.5473 0.6557; 0.4871 0.4527 0.3443", "Hf": "0.0000 0.5000 0.5000; 0.5000 0.0000 0.5000; 0.0000 0.0000 0.0000; 0.5000 0.5000 0.0000", "O": "0.9147 0.4641 0.6675; 0.0853 0.5359 0.3325; 0.3106 0.3102 0.5301; 0.9147 0.0359 0.1675; 0.0853 0.9641 0.8325; 0.5853 0.9641 0.6675; 0.4147 0.0359 0.3325; 0.3106 0.1898 0.0301; 0.1894 0.8102 0.5301; 0.1894 0.6898 0.0301; 0.8106 0.1898 0.4699; 0.6894 0.6898 0.4699; 0.5853 0.5359 0.1675; 0.4147 0.4641 0.8325; 0.6894 0.8102 0.9699; 0.8106 0.3102 0.9699"}}, "run_times": ["a search with the learned potential PET-MAD, 2 runs (28 atoms): 76 to 146 s each on 16 vCPUs (AMD EPYC, Intel Xeon).", "PBEsol relaxation in VASP, 4 runs (28 atoms): 89 to 276 s each on 16 vCPUs (AMD EPYC, Intel Xeon).", "PBEsol forces on displaced atoms in VASP, 4 runs (28 atoms): 957 to 1,210 s each on 16 vCPUs (AMD EPYC).", "r²SCAN+rVV10 relaxation in VASP, 2 runs (28 atoms): 777 to 1,012 s each on 16 vCPUs (AMD EPYC).", "PBEsol permittivity and Born charges by perturbation theory in VASP, 3 runs (28 atoms): 1,154 to 1,650 s each on 16 vCPUs (AMD EPYC, Intel Xeon).", "r²SCAN+rVV10 forces on displaced atoms in VASP, 4 runs (28 atoms): 659 to 1,019 s each on 16 vCPUs (AMD EPYC, Intel Xeon).", "r²SCAN+rVV10 relaxation under constant forces in VASP (28 atoms): 1,591 s on 16 vCPUs (AMD EPYC).", "r²SCAN+rVV10 levels on a fine mesh in VASP (28 atoms): 453 s on 16 vCPUs (AMD EPYC).", "PBEsol relaxation under constant forces in VASP (28 atoms): 186 s on 16 vCPUs (AMD EPYC).", "PBEsol levels on a fine mesh in VASP, 3 runs (28 atoms): 244 to 259 s each on 16 vCPUs (AMD EPYC).", "LDA relaxation in VASP, 2 runs (28 atoms): 158 to 166 s each on 16 vCPUs (AMD EPYC).", "LDA forces on displaced atoms in VASP, 2 runs (28 atoms): 408 to 446 s each on 16 vCPUs (AMD EPYC, Intel Xeon).", "LDA permittivity and Born charges by perturbation theory in VASP (28 atoms): 864 s on 16 vCPUs (Intel Xeon).", "LDA relaxation under constant forces in VASP (28 atoms): 263 s on 16 vCPUs (AMD EPYC).", "LDA levels on a fine mesh in VASP (28 atoms): 220 s on 16 vCPUs (AMD EPYC).", "HSE06 single point in VASP, 2 runs (28 atoms): 908 to 1,008 s each on 32 vCPUs (AMD EPYC).", "dielectric-dependent hybrid single point in VASP (28 atoms): 747 s on 32 vCPUs (AMD EPYC)."]}